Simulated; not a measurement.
{"formula": "Fe4Te3Se", "space_group": "Cmm2", "property": "magnetic ground state among collinear orders", "method": {"name": "r²SCAN+rVV10", "program": "dft", "known_error": "On insulators without a U in our tests, it told rightly whether a magnet has a net moment or is an antiferromagnet in 124 of 135, missed measured ordered moments by 0.4 μB on average, and gave an order to 9 of 22 that really have none. Its competing phases and elements may have used any of our builds. Put on one zero, their energies agreed within 0.13 meV per atom in nine of ten, but about one magnetic run in fifty ended in another state."}, "notes": ["The moments are spins alone, and a site's is that within a sphere whose radius is about 0.4 of its atom's shortest bond.", "A label such as Fe1 counts that element's sites, in the structure's order.", "The values with spin–orbit coupling rest on a further run, with no atom moved and the spins started along c. All the others leave it out.", "In square sheets of Fe in tetrahedra, r²SCAN gives moments that are too large, and often a gap. Real crystals with such sheets are mostly metals, with smaller moments or, as in FeSe and LiFeAs, no magnetic order."], "caution": "Some of these results are doubtful; see the notes after them.", "values": {"magnetic_order": "antiferromagnetic", "kind_of_order_is_decided_in_this_method": true, "net_moment_μB_per_formula_unit": 0.0, "site_moments_μB": {"Fe1": [3.05, -3.05], "Fe2": [3.04, -3.04]}, "with_spin_orbit": {"sizes_of_spin_moments_μB": {"Fe": 3.04}}, "without_it_on_the_same_k_points": {"sizes_of_spin_moments_μB": {"Fe": 3.04}}, "list_of_orders": [{"order": "the ground state's order (spins opposed in half of the Fe1–Fe1 pairs at 2.83 Å, half of the Fe2–Fe2 pairs at 2.83 Å, all of the Fe1–Fe2 pairs at 5.82 Å and all at 6.25 Å)", "energy_meV_per_magnetic_atom": -305}, {"order": "spins opposed in half of the Fe1–Fe1 pairs at 2.83 Å, half of the Fe2–Fe2 pairs at 2.83 Å, all of the Fe1–Fe2 pairs at 5.82 Å and none at 6.25 Å", "energy_meV_per_magnetic_atom": -304}, {"order": "spins opposed in all of the Fe1–Fe1 pairs at 2.83 Å, all of the Fe2–Fe2 pairs at 2.83 Å, all of the Fe1–Fe2 pairs at 5.82 Å and all at 6.25 Å", "energy_meV_per_magnetic_atom": -58}, {"order": "parallel spins", "energy_meV_per_magnetic_atom": 0}]}, "structure": {"cell": {"a": 5.472, "b": 5.824, "c": 12.073}, "sites": [["Fe", "4c", 0.25, 0.25, 0], ["Fe", "4c", 0.25, 0.25, 0.4825], ["Te", "2a", 0, 0, 0.1386], ["Te", "2a", 0, 0, 0.6215], ["Te", "2b", 0, 0.5, 0.861], ["Se", "2b", 0, 0.5, 0.3675]], "relaxed_in": "r²SCAN+rVV10", "starting_structure": "a calculated one from the Materials Project"}, "ground_state": {"method": "r²SCAN+rVV10", "program": "dft", "energy_above_hull_meV_per_atom": 1}, "notes_on_the_results": {"notes": ["By their coarse meshes of k-points, the list's energies can be several meV off.", "The crystal's relaxation began in space group P4mm with 8 atoms in the primitive cell, and didn't keep that symmetry.", "Spins are parallel out to 2.74 Å, and opposed in all of the Fe1–Fe1 pairs at 2.91 Å and in all of the Fe2–Fe2 pairs at 2.91 Å. The spins form alternating (011) layers, 2.6 Å apart. In the usual tetragonal axes of the undistorted crystal, they are (112) layers.", "This is the lowest state found from 29 collinear starts. The list's distances and energies, per Fe, are from rougher runs with fewer k-points, on one structure from earlier in the search, far from the final one. With the two compared states relaxed and with the full k-points, this state lies 180 meV per Fe below parallel spins. The list leaves out further states, from −45 up. In the list, the states at −58 and 0 are metals."]}}